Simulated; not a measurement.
{"formula": "Cs5AsSe4Cl2", "space_group": "Amm2", "property": "Bader charges", "method": {"name": "r²SCAN+rVV10, with Bader's analysis of the density", "program": "our DFT code", "known_error": "In our tests on over 100 crystals, our DFT code's and VASP's mean charges of an element differed by 0.01 e in the median, and by about 0.3 e at most, in perchlorates, where our DFT code's match a calculation with all the electrons."}, "notes": ["A Bader charge is not an oxidation state: in a salt it's usually smaller, and in an alloy it also counts how the atoms share the space.", "Our own script averages the atoms' charges, and gives any maximum of the density on a bond between two like atoms of a non-metal or metalloid to those atoms.", "The remaining notes are on the crystal's structure and ground state.", "The gap in r²SCAN+rVV10 is typically 20 to 30% too narrow, by our tests."], "values": {"mean_charges_e": {"Cs": 0.82, "As": 0.71, "Se": -0.77, "Cl": -0.86}, "mean_basin_volumes_Å3": {"Cs": 39.4, "As": 17.9, "Se": 42.2, "Cl": 38.2}}, "structure": {"cell": {"a": 10.573, "b": 11.258, "c": 8.307}, "sites": [["Cs", "2a", 0, 0, 0], ["Cs", "8f", 0.2534, 0.1864, 0.4963], ["As", "2b", 0.5, 0, 0.0292], ["Se", "4c", 0.3198, 0, 0.8672], ["Se", "4e", 0.5, 0.1656, 0.1941], ["Cl", "4d", 0, 0.247, 0.2472]], "relaxed_in": "r²SCAN+rVV10", "starting_structure": "a calculated one from the Alexandria database"}, "ground_state": {"method": "r²SCAN+rVV10", "program": "our DFT code", "energy_above_hull_meV_per_atom": 81, "magnetic_order": "none"}, "notes_on_the_results": {"notes": ["The basins leave out 7% of the cell, where the density is under 0.001 electrons per bohr³."]}, "run_times": {"this_property": ["Our DFT code, r²SCAN+rVV10 single point with Bader charges (12 atoms, 96 k-points): 1.9 min on 4 vCPUs (Intel Xeon)."]}}